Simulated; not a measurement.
{"formula": "ScHfZn3", "space_group": "Cmcm", "property": "optical response and colour of a metal", "method": {"name": "r²SCAN", "program": "dft", "known_error": "In our tests on 21 metals, its reflectance near 633 nm missed the measured one by 4 percentage points in the median, but by 19 to 28 in copper, TiN and AuAl₂, and in an earlier test by 38 in VN."}, "notes": ["The spectrum is that of independent particles, without local fields or spin–orbit coupling. The free electrons' damping isn't calculated, but taken as 0.1 eV. The transitions between bands are smeared by 0.1 eV, and their lifetimes, which would smooth peaks and dips, are left out.", "A reflectance is a flat surface's at normal incidence, and the colour is that of its mirror reflection in daylight. They and ε are means over polarisations. The film is free-standing and has that mean ε, and the sunlight is AM1.5G. The sphere is far smaller than the wavelength, and a value for a range is a mean over photon energy.", "The lowest plasmon is taken as the first energy at which ε₁ rises through zero with an ε₂ under 2, or under 5 if that zero is sharp. The strongest peak of energy loss can lie far higher. Over 8 eV ε₁ often grazes zero, so the plasmon can be many eV wide, and another zero could have counted. Its energy hasn't been tested against measurement."], "structure": {"cell": {"a": 3.219, "b": 25.816, "c": 4.223}, "sites": [["Sc", "4c", 0, 0.0739, 0.25], ["Hf", "4c", 0, 0.784, 0.25], ["Zn", "4c", 0, 0.3796, 0.25], ["Zn", "4c", 0, 0.4761, 0.25], ["Zn", "4c", 0, 0.6731, 0.25]], "relaxed_in": "r²SCAN", "starting_structure": "a calculated one from the Alexandria database"}, "values": {"unscreened_plasma_energy_of_free_electrons_eV": 3.9, "least_unscreened_plasma_energy_over_polarisations_eV": 2.22, "polarisation_of_plasmon_and_onset": "along a", "lowest_plasmon_eV": 14.49, "interband_onset_eV": null, "reflectance_percent": {"450 nm": 40, "550 nm": 47, "633 nm": 54, "650 nm": 56}, "permittivity_at_633_nm": {"ε1": -4.4, "ε2": 12}, "interband_ε2": {"0.5 eV": 81, "0.75 eV": 56, "1 eV": 33, "1.25 eV": 17, "1.5 eV": 17, "2 eV": 12, "3 eV": 8.6, "5 eV": 10}, "plasmonic_quality_−ε1/ε2_at_633_nm": 0.36, "colour_CIELAB": {"L*": 74, "a*": 3, "b*": 8, "C*": 8}, "sunlight_absorbed_by_an_opaque_piece_percent": 42, "daylight_through_a_10_nm_film_percent": 38, "width_of_hyperbolic_range_eV": 0.0, "absorption_of_a_small_sphere_in_water_um2_per_um3": {"400 to 700 nm": 22, "700 to 1350 nm": 6.5}, "mean_interband_ε2_from_800_to_2500_nm": 37}, "ground_state": {"method": "r²SCAN", "program": "dft", "energy_above_hull_meV_per_atom": 17, "magnetic_order": "none"}, "notes_on_the_results": {"notes": ["The free electrons' plasma energy is 3.90 eV (5.2 along a, 2.2 along b and 3.7 along c). The plasmon is given for light polarised along a, where the crystal conducts best. That polarisation's ε₁ first rises through zero at 3.59 eV, but with an ε₂ of 6.5 that is too damped to count as a plasmon. The lowest zero that is sharp, or has little loss, is the plasmon at 14.49 eV.", "Up to 8 eV, the mean ε₂ of the transitions between bands has a local peak of 12 at 5.3 eV. For light polarised along a, the ε₂ of the transitions between bands is already over 1 at 0.3 eV, the lowest energy that is looked at, so no onset is given. A clear window, in which it stays under 1 just above the plasmon, is looked for only where the plasmon lies under 5 eV.", "At 633 nm, depending on the polarisation, it reflects 60% along a, 50% along b and 53% along c, a contrast of 10 points.", "The absorption of a small sphere of it in water has no strong, clear peak between 0.5 and 5 eV, but rises to 45 μm² per μm³ by 5 eV. The sphere's plasmon needs ε₁ near −3.5 and a small ε₂.", "From 2.16 eV to 3.59 eV, ε₁ is negative for one polarisation and positive for another, and that is the widest of several such stretches. But to count as hyperbolic it has to be larger in size than ε₂ in both, and no such range is 0.05 eV wide. Within that stretch it comes nearest at 2.69 eV, where ε is −1.7 + 9.6i along a, 1.5 + 8.8i along b and 1.3 + 9.8i along c."]}, "run_times": {"this_property": ["r²SCAN single point with independent-particle optics (10 atoms, 450 k-points, 150 bands, k·p interpolation between the k-points): 2.4 min on 4 vCPUs (AMD EPYC)."]}}